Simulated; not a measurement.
{"formula": "K2Po", "space_group": "Fm-3m", "property": "effective masses", "method": {"name": "r²SCAN+rVV10 without spin–orbit coupling or phonons, as the bare bands' conductivity masses, averaged over each edge's carriers at 300 K", "program": "The DFT code and BoltzTraP2 26.3.1"}, "notes": ["The distance to the next band is the least at one k-point, among the states within 0.1 eV of the edge.", "Spin–orbit coupling on its heavy atoms can change the masses markedly.", "Spin–orbit coupling splits a degenerate valence top, and in our tests on nine cubic crystals made the holes' density-of-states mass 1.8 times lighter.", "The remaining notes are on the crystal's structure and ground state.", "Nearly all the compounds of Po from which the hull is built are copies of like elements' compounds, so a missing competing phase is likelier than usual.", "Without spin–orbit coupling, the gap in r²SCAN+rVV10 of a compound of Pb, Bi or Po can be far wider than the real one, as it is in PbTe and Bi₂Te₃.", "With spin–orbit coupling a gap in r²SCAN+rVV10 is usually too narrow, so it needn't be nearer the real one than the gap without."], "caution": "Some of these results are doubtful; see the notes after them.", "structure": {"cell": {"a": 8.295}, "sites": [["K", "8c", 0.25, 0.25, 0.25], ["Po", "4a", 0, 0, 0]], "relaxed_in": "r²SCAN+rVV10", "starting_structure": "a guess, made by putting other elements into another crystal's structure, with its cell estimated from like compounds, by learned potentials and a fit to DFT's volumes"}, "values": {"electron_mass_mₑ": 0.27, "electron_density_of_states_mass_mₑ": 0.26, "effective_density_of_conduction_states_at_300_K_per_cm3": 3.4e+18, "conduction_bottom_at": "Γ", "distance_to_the_next_conduction_band_eV": 3.13, "hole_mass_mₑ": 11, "hole_density_of_states_mass_mₑ": 40, "effective_density_of_valence_states_at_300_K_per_cm3": 6.4e+21, "valence_top_at": "L", "distance_to_the_next_valence_band_eV": 0.0}, "ground_state": {"method": "r²SCAN+rVV10", "program": "dft", "energy_above_hull_meV_per_atom": 5, "magnetic_order": "none"}, "notes_on_the_results": {"notes": ["Two bands meet at the valence top, to within 5 meV.", "The remaining notes are on the crystal's structure and ground state.", "The crystal lies 5 meV per atom above another structure of this formula, one built by analogy with a form of Rb₂Te, in space group Pnma."], "on_the_method": {"known_error": "We have no test on bands as narrow as its holes', whose masses depend strongly on the functional, and whose real carriers often hop as small polarons."}}, "run_times": {"this_property": ["r²SCAN+rVV10 single point with band energies, 6 runs (3 atoms, 4×4×4 k-mesh): from 7 s (bands at 24 k-points) to 28 s (bands at 320 k-points) on 4 vCPUs (Intel Xeon), summing to 97 s.", "BoltzTraP2, band interpolation and Boltzmann transport (3 atoms, 4 bands, 301 irreducible k-points): 14 s on 4 vCPUs (AMD EPYC).", "Together these used 7.4 vCPU-minutes."]}}